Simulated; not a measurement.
{"formula": "BaSr8As6", "space_group": "R-3", "property": "band gap", "method": {"name": "HSE06, without phonons or spin–orbit coupling, but for the values that name the coupling", "program": "dft", "known_error": "In our tests on 150 semiconductors to which it gave 1 to 4 eV, HSE06 missed the measured gap by 0.3 eV on average, and was up to about 1 eV too narrow in ionic ones."}, "notes": ["HSE06's band edges were sought on its k-mesh, at points where the ground state's bands lie at or near their edges, and where its own levels pointed to a narrower gap. So a place that symmetry doesn't fix is usually taken from those bands, and is only rough.", "Coordinates of k are in the reciprocal axes of the conventional cell."], "values": {"band_gap_eV": 1.33, "gap_type": "indirect", "valence_top_at": "Γ", "conduction_bottom_at": "near k = (0, 0, 1)", "least_direct_gap_eV": 1.54, "least_direct_gap_at": "Γ", "band_gap_with_spin_orbit_eV": 1.32}, "structure": {"cell": {"a": 9.054, "c": 20.984}, "sites": [["Ba", "3a", 0, 0, 0], ["Sr", "6c", 0, 0, 0.3328], ["Sr", "18f", 0.001, 0.3357, 0.774], ["As", "18f", 0.001, 0.3386, 0.9258]], "relaxed_in": "r²SCAN+rVV10", "starting_structure": "a calculated one from the Alexandria database"}, "ground_state": {"method": "r²SCAN+rVV10", "program": "dft", "energy_above_hull_meV_per_atom": 24, "band_gap_eV": 1.04, "magnetic_order": "none"}, "notes_on_the_results": {"notes": ["At their nearest, the two edges' k-points lie 0.30 Å⁻¹ apart.", "The gap with spin–orbit coupling is HSE06's, less the 0.01 eV that the coupling takes from the gap in r²SCAN on this structure."]}, "run_times": {"this_property": ["HSE06 single point with band energies (15 atoms, 3×3×3 k-mesh, bands at 4 k-points): 39 s on 16 vCPUs (AMD EPYC).", "r²SCAN single point, 2 runs (15 atoms): 13 s (3×3×3 k-mesh) and 22 s (80 k-points) on 4 vCPUs (AMD EPYC).", "r²SCAN single point with band energies (15 atoms, 3×3×3 k-mesh, bands at 43 k-points): 14 s on 16 vCPUs (AMD EPYC).", "r²SCAN single point with band energies, 2 runs (15 atoms, 3×3×3 k-mesh): 10 s (bands at 7 k-points) and 19 s (bands at 16 k-points) on 4 vCPUs (AMD EPYC).", "r²SCAN+SOC single point with band energies (15 atoms, 3×3×3 k-mesh, with a search for the band edges over many further k-points): 20 s on 16 vCPUs (AMD EPYC).", "Together these used 24 vCPU-minutes.", "Of these, the runs added for a study of the band edges with spin–orbit coupling (methods run: r²SCAN, r²SCAN+SOC) used 13 vCPU-minutes.", "A calculation may also rest on runs that weren't added for it."]}}